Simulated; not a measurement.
{"formula": "Hf2InB2", "space_group": "Cmmm", "property": "electric field gradients and quadrupole couplings", "method": {"name": "r²SCAN", "program": "dft", "known_error": "In our tests on 74 crystals, 83 quadrupole couplings of various elements lay typically 10% from the measured ones, and within 25% four times in five, though small ones can be far off."}, "notes": ["The gradients are for atoms at rest. Vzz is the tensor's principal value of largest size. A coupling is the size of eQVzz/h, for the isotope's tabulated quadrupole moment Q (Stone, IAEA, INDC(NDS)-0833, 2021).", "Spin–orbit coupling is left out, which can move the gradients at and beside Hf and In. In our tests it moved some heavy elements' by next to nothing, and Bi's in Bi₂Se₃ by over half."], "caution": "Some of these results are doubtful; see the notes after them.", "values": {"sites": {"Hf": {"Vzz_1e21_V_per_m2": 14.2, "asymmetry": 0.57, "isotope": "177Hf", "quadrupole_coupling_size_MHz": 1155, "highest_NQR_line_MHz": 239}, "In": {"Vzz_1e21_V_per_m2": -4.59, "asymmetry": 0.52, "Vzz_axis": "along b (towards a neighbouring B)", "isotope": "115In", "quadrupole_coupling_size_MHz": 85.6, "highest_NQR_line_MHz": 13.9}, "B": {"Vzz_1e21_V_per_m2": 0.56, "asymmetry": 0.25, "isotope": "11B", "quadrupole_coupling_size_MHz": 0.554, "highest_NQR_line_MHz": 0.28}}}, "structure": {"cell": {"a": 3.114, "b": 14.159, "c": 3.361}, "sites": [["Hf", "4i", 0, 0.1537, 0], ["In", "2c", 0.5, 0, 0.5], ["B", "4j", 0, 0.2755, 0.5]], "relaxed_in": "r²SCAN", "starting_structure": "a calculated one from the Open Quantum Materials Database"}, "ground_state": {"method": "r²SCAN", "program": "dft", "energy_above_hull_meV_per_atom": 112, "magnetic_order": "none"}, "notes_on_the_results": {"notes": ["By Löwdin's projections, In's p orbital along the axis of Vzz holds 0.81 electrons, and the two across it 0.77 each on average. These counts move charge from anions to cations, so they compare only between sites with like neighbours, and to about 0.03 electron. In our tests an imbalance of under 0.2 electron followed the gradient poorly.", "At Hf and B, a coarser mesh of k-points may change the gradient by up to a quarter, or by 0.04 × 10²¹ V/m² where it is small.", "The remaining notes are on the crystal's structure and ground state.", "The crystal lies 112 meV per atom above another structure of this formula, one from our own calculations in space group P-6m2."]}, "run_times": {"this_property": ["r²SCAN single point with electric field gradients (5 atoms, 5,440 k-points): 14 s on 16 vCPUs (AMD EPYC).", "r²SCAN single point with electric field gradients (5 atoms, 2,560 k-points): 27 s on 4 vCPUs (AMD EPYC).", "r²SCAN single point (5 atoms, 1,296 k-points): 20 s on 4 vCPUs (AMD EPYC).", "Together these used 6.9 vCPU-minutes."]}}